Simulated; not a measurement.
{"formula": "PbBrF", "space_group": "P4/nmm", "property": "the elastic constants, and the bulk, shear and Young's moduli", "method": {"name": "small strains, starting from the crystal as relaxed in r²SCAN+D3", "program": "our DFT code", "run_in": "r²SCAN+D3", "as_run": ["Our DFT code strained the relaxed crystal, in r²SCAN+D3."], "by_quantity": ["bulk modulus: r²SCAN+D3, Hill's mean"], "in_general": "The cell is strained slightly along each independent direction, its atoms are relaxed, and the elastic constants are read from the stresses, in the ground state's own method and magnetic order. The moduli are Hill's means for a dense polycrystal at 0 K. They say how a perfect crystal gives at first, and nothing of when it yields or breaks. Our DFT code, VASP or ABINIT gives the forces and stresses, and our own scripts fit the constants to them. Outside our DFT code they also relax the atoms, and they correct VASP's stress for its cutoff."}, "notes": ["Our DFT code strained the relaxed crystal, in r²SCAN+D3."], "structure": {"origin_choice": 2, "cell": {"a": 4.171, "c": 7.604}, "sites": [["Pb", "2c", 0.25, 0.25, 0.1914], ["Br", "2c", 0.25, 0.25, 0.6507], ["F", "2a", 0.75, 0.25, 0]], "relaxed_in": "r²SCAN+D3", "starting_structure": "a measured one from the Crystallography Open Database"}, "values": {"bulk_modulus_in_GPa": 46, "shear_modulus_in_GPa": 19, "Young's_modulus_in_GPa": 51}, "notes_on_the_results": {"notes": ["Elastic constants in GPa (atoms relaxed under strains of about 1%, x along a and y in the plane of a and b): C₁₁ = 82.0, C₁₂ = 42.8, C₁₃ = 37.9, C₃₃ = 44.5, C₄₄ = 22.2, C₆₆ = 31.7.", "A polycrystal, by Hill's mean: bulk modulus 46.3 GPa, shear modulus 19.4 GPa, Young's modulus 51.1 GPa, Poisson's ratio 0.32."]}, "run_times": {"this_calculation": ["Our DFT code, r²SCAN+D3 relaxation in a fixed cell for the elastic constants, 5 runs (6 atoms, 128 k-points): from 4 s (1 step) to 16 s (5 steps) on 4 vCPUs (AMD EPYC), summing to 42 s."]}}